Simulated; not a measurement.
{"formula": "DyAlO3", "space_group": "Pnma", "property": "Seebeck coefficient against doping and temperature", "of": {"carriers": "holes"}, "method": {"name": "Boltzmann equation at a constant relaxation time, on r²SCAN's bands with spin–orbit coupling", "program": "VASP 6.6.1 and BoltzTraP2 26.3.1", "known_error": "In our only tests with gaps over 1 eV in r²SCAN, on three oxides and TiCoSb, whose gaps reach 2.2 eV, it fell short of all 14 measured coefficients, typically by a third."}, "notes": ["The bands are VASP's, with its own PAW files, since our DFT code can't give spin–orbit coupling with the PAW files that we made to hold 4f in the core. So their gap without the coupling can differ from the ground state's.", "BoltzTraP2 interpolated the bands from 115 k-points that symmetry leaves distinct, and misses further points near the edges by about 1 meV.", "Each mass is that of one parabolic band with as many holes and the same conductivity or Seebeck coefficient.", "The values without an axis are for grains of all orientations side by side.", "While one sign of carrier conducts, the coefficient depends on how the relaxation time changes with energy, and not on its length. The second set of values has scattering in proportion to the density of states, which in doped crystals missed measurements by more, nearly always falling short, and sometimes had the wrong sign.", "Doping only moves the Fermi level in the static crystal's bands, which is crude at 10²¹ per cm³. Phonon drag and polarons are left out, and whether the crystal can be so doped or so heated isn't calculated.", "The remaining notes are on the crystal's structure and ground state.", "Dy is calculated as trivalent, with its 4f electrons held in the core, so their moment and levels are left out. Its PAW file is pslibrary's, regenerated with an added f projector that was set by agreement with VASP.", "The gap in r²SCAN is usually too narrow, but the 4f levels that are left out, above all Pr's and Tb's, can really lie inside a wide gap, and make the real one narrower still."], "caution": "Some of these results are doubtful; see the notes after them.", "structure": {"cell": {"a": 5.319, "b": 7.371, "c": 5.171}, "sites": [["Dy", "4c", 0.0531, 0.25, 0.4874], ["Al", "4a", 0, 0, 0], ["O", "4c", 0.4786, 0.25, 0.5844], ["O", "8d", 0.207, 0.5446, 0.7069]], "relaxed_in": "r²SCAN", "starting_structure": "a calculated one from the Materials Project"}, "values": {"net_doping_per_cm3": [1e+18, 1e+19, 1e+20, 1e+21], "seebeck_coefficient_microvolt_per_K": {"300 K": [644, 448, 267, 137], "600 K": [789, 590, 394, 212], "900 K": [850, 652, 454, 261]}, "seebeck_coefficient_with_scattering_by_density_of_states_microvolt_per_K": {"300 K": [512, 317, 142, 32], "600 K": [663, 465, 271, 102], "900 K": [747, 548, 351, 165]}, "seebeck_coefficient_by_axis_microvolt_per_K": {"a": {"300 K": [647, 450, 268, 129], "600 K": [783, 585, 389, 206], "900 K": [846, 648, 450, 258]}, "b": {"300 K": [629, 434, 256, 136], "600 K": [783, 585, 389, 208], "900 K": [843, 645, 447, 254]}, "c": {"300 K": [670, 473, 289, 156], "600 K": [809, 611, 414, 228], "900 K": [868, 669, 472, 277]}}, "conductivity_over_relaxation_time_1e18_per_ohm_m_s": {"300 K": [0.011, 0.11, 1.1, 8.8], "600 K": [0.0071, 0.07, 0.69, 6.2], "900 K": [0.0048, 0.048, 0.48, 4.5]}, "conductivity_over_relaxation_time_by_axis_1e18_per_ohm_m_s": {"a": {"300 K": [0.014, 0.14, 1.3, 11], "600 K": [0.0085, 0.085, 0.84, 7.4], "900 K": [0.0057, 0.057, 0.57, 5.3]}, "b": {"300 K": [0.014, 0.14, 1.3, 9.9], "600 K": [0.0081, 0.081, 0.8, 7.0], "900 K": [0.0054, 0.054, 0.53, 5.0]}, "c": {"300 K": [0.0059, 0.059, 0.58, 5.6], "600 K": [0.0045, 0.045, 0.45, 4.2], "900 K": [0.0034, 0.034, 0.34, 3.2]}}, "fermi_level_below_the_valence_band_top_eV": {"300 K": [-0.12, -0.06, 0.01, 0.09], "600 K": [-0.33, -0.21, -0.09, 0.04], "900 K": [-0.57, -0.39, -0.21, -0.03]}, "conductivity_mass_in_electron_masses": {"300 K": [2.5, 2.5, 2.7, 3.2], "600 K": [4.0, 4.0, 4.1, 4.5], "900 K": [5.8, 5.8, 5.9, 6.3]}, "seebeck_mass_in_electron_masses": {"300 K": [3.2, 3.2, 3.6, 5.4], "600 K": [4.9, 4.9, 5.0, 5.3], "900 K": [5.3, 5.3, 5.3, 5.3]}, "highest_power_factor_over_relaxation_time_1e10_W_per_m_K2_s": {"300 K": 17, "600 K": 28, "900 K": 30}, "doping_at_that_power_factor_per_cm3": {"300 K": 1e+21, "600 K": 1e+21, "900 K": 1e+21}, "seebeck_coefficient_at_that_power_factor_microvolt_per_K": {"300 K": 137, "600 K": 212, "900 K": 261}, "gap_of_these_bands_eV": 6.35}, "ground_state": {"method": "r²SCAN", "program": "our DFT code", "energy_above_hull_meV_per_atom": 0, "magnetic_order_without_4f_moments": "none"}, "notes_on_the_results": {"notes": ["The bands have a gap of 6.35 eV, against a gap of 6.42 eV without spin–orbit coupling. The 4f electrons of Dy are held in the core. That leaves out their moments, which would scatter the carriers, and their levels, which may lie in the gap and trap them.", "Within 0.3 eV of their top, the valence bands have maxima at Γ (one valley), at Γ (one valley, 0.05 eV lower), at the zone-boundary point k = (0.5, 0, 0.5) (one valley, 0.11 eV lower), at the zone-boundary point k = (0.5, 0, 0.5) (one valley, 0.13 eV lower) and further off at other points. Here k is in the reciprocal axes of the conventional cell. Valleys with a barrier of under 15 meV between them count as one.", "The highest power factor is sought among the dopings of 10¹⁷ to 10²¹ per cm³ that give the coefficient the carriers' own sign, and leave the Fermi level within 0.5 eV of the gap. At 300, 600 and 900 K it is still rising at one of those limits.", "The remaining notes are on the crystal's structure and ground state.", "Learned potentials relaxed some other structures of this formula and put them higher, and DFT didn't calculate them, so one may still be lower."]}, "run_times": {"this_property": ["VASP, r²SCAN single point, 2 runs (20 atoms): 63 s (24 k-points, light settings) and 3.8 min (96 k-points) on 4 vCPUs (AMD EPYC).", "VASP, r²SCAN single point with band energies (20 atoms, 54 k-points, bands at 84 k-points): 3.4 min on 16 vCPUs (AMD EPYC).", "VASP, r²SCAN+SOC single point with band energies, 3 runs (20 atoms, 54 k-points): from 8.5 min (bands at 8 k-points) to 22 min (bands at 86 k-points) on 16 vCPUs (AMD EPYC), summing to 47 min.", "BoltzTraP2, band interpolation and Boltzmann transport (20 atoms, 21 bands, 115 irreducible k-points): 10 s on 4 vCPUs (AMD EPYC).", "BoltzTraP2, band interpolation and search for valleys (20 atoms, 21 bands, 115 irreducible k-points): 4 s on 4 vCPUs (AMD EPYC).", "Together these used 14 vCPU-hours."]}}